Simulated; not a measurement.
{"material": "Hf2Al3", "space_group": "Fdd2 (43)", "method": "Plane-wave PAW DFT in our DFT code, on a perfect, fully ordered crystal, which may really be disordered, or stable only at another pressure or temperature. The main method, r²SCAN, relaxed it at 0 K within its space group, and searched its primitive cell for a lower electronic or magnetic state. Its Fermi surface is in r²SCAN, PBEsol, LAK (the meta-GGA of Lebeda, Aschebrock and Kümmel), HSE06 and r²SCAN with spin–orbit coupling, all from that structure and any moments, with no further search. Spin–orbit coupling is left out unless it's named. The interpolated bands were cut into sheets at a row of energies, for a thermal mean at 295 K, and Chambers's formula was summed over the electrons' semiclassical orbits on them, without magnetic breakdown. Except in any section on phonons, the scattering isn't calculated. Every state is assumed to have either the same mean free path λ or the same relaxation time, whose size then cancels from the weak-field Hall coefficient. In r²SCAN with spin–orbit coupling the sheets are the program's coarser ones, since the run with the usual ones failed. The Hall tensors for assumed scattering in r²SCAN with spin–orbit coupling, at 295 K, and any bands' parts of them, come instead from further runs, in which our own code summed the weak-field limit of Chambers's formula over the sheets' triangles, with no orbits. Those sheets were cut at the usual accuracy, though in r²SCAN with spin–orbit coupling without the program's optional refinement.", "definitions": "The Hall tensor R is that of E = (R B) × J, and is negative for electrons. Its mean is a third of its trace. The Hall density is 1/|eR|, from that mean, and counts the carriers only for a single round pocket. ρλ is the resistivity times an equal path, and its mean is that of the mean conductivity. The Hall mobility is the size of the mean R over the mean resistivity, so in an anisotropic metal it mixes directions. It's left out where the anisotropy is extreme, or puts it above the mobility for every choice of axes. The ballistic conductance is per area of the named plane. x lies along a, y in the plane of a and b, and z at right angles to both.", "tests": "Our tests, as shares of a Hall tensor's largest component (or of 0.5e-10 m³/C, if that is more), for assumed scattering: in the main method, finer meshes and sheets moved about 4,000 metals' tensors at 0 K by a median 0.3%, about one in 100 by over 10%, and the worst by 56%. Our own sum over the triangles stands in for the orbits where the usual sheets failed, where ρλ differs over tenfold between directions, or where the tensors at 0 and 295 K lie very far apart. In PBEsol, VASP with BoltzTraP2 repeated 131 cells of up to 8 atoms within a median 2.5% for equal paths and 5% for equal times, though a tenth were over about 20% off, and the worst 73%. The finer settings moved the mean transverse magnetoresistance at 100 T nm by a median 0.3% of itself and up to 20%, where it's over 0.001%. HSE06's k-mesh is twice as coarse as the others', and neither it nor the phonons' meshes were tested.", "lab_check": "Our Hall coefficients missed their lab check, which was fixed beforehand for equal paths. In 15 nonmagnetic compounds at room temperature, two of them silicides and none an aluminide, the main method's differed from the measured ones by a median 59%, with one sign wrong, and 5 of 14 elements' signs were wrong too. For equal times the compounds' differed by 57%, with no sign wrong. With the phonons' own scattering they differed by 39%, with no sign wrong, in the 14 that gave a value. Most of the measurements are of films or were read off figures, and three doubtful ones were left out. Other studies of three of our worst misses, which we looked for only afterwards, differ from those used by up to tenfold and lie nearer to ours, so these figures may overstate our errors up to twofold.", "series": ["The Al–Hf system: Hall coefficients"], "doubts": ["Some of these results are doubtful; see the notes after them."], "with_the_phonons'_scattering": "Its phonons weren't calculated, so its stability is unchecked too.", "Hall_coefficient_at_295_K_for_assumed_scattering_1e-10_m3_C": {"r²SCAN": {"equal_mean_free_paths": {"field along a": 4.47, "field along b": 2.96, "field along c": 5.83, "mean": 4.42}, "equal_relaxation_times": {"field along a": 3.6, "field along b": 2.95, "field along c": 4.33, "mean": 3.63}}, "PBEsol": {"equal_mean_free_paths": {"field along a": 4.73, "field along b": 3.07, "field along c": 6.09, "mean": 4.63}, "equal_relaxation_times": {"field along a": 3.55, "field along b": 2.91, "field along c": 4.79, "mean": 3.75}}, "LAK": {"equal_mean_free_paths": {"field along a": 4.17, "field along b": 2.75, "field along c": 5.44, "mean": 4.12}, "equal_relaxation_times": {"field along a": 3.48, "field along b": 2.79, "field along c": 3.86, "mean": 3.38}}, "HSE06": {"equal_mean_free_paths": {"field along a": 4.51, "field along b": 2.94, "field along c": 5.71, "mean": 4.39}, "equal_relaxation_times": {"field along a": 3.67, "field along b": 3.12, "field along c": 4.7, "mean": 3.83}}, "r²SCAN with spin–orbit coupling": {"equal_mean_free_paths": {"field along a": 4.46, "field along b": 2.94, "field along c": 5.72, "mean": 4.38}, "equal_relaxation_times": {"field along a": 3.56, "field along b": 2.6, "field along c": 3.85, "mean": 3.34}}}, "its_mean_for_equal_paths": {"sign": "All 5 methods with a value have it positive, though they share that assumption.", "range_across_methods_1e-10_m3_C": 0.51, "as_percent_of_their_mean_size": 12.0}, "from_that_mean": {"r²SCAN": {"sign": "as of holes", "Hall_density_1e22_per_cm3": 1.41, "Hall_density_per_atom": 0.253, "Hall_mobility_for_each_nm_of_path_cm2_V_s": 2.38}, "PBEsol": {"sign": "as of holes", "Hall_density_1e22_per_cm3": 1.35, "Hall_density_per_atom": 0.242, "Hall_mobility_for_each_nm_of_path_cm2_V_s": 2.47}, "LAK": {"sign": "as of holes", "Hall_density_1e22_per_cm3": 1.51, "Hall_density_per_atom": 0.272, "Hall_mobility_for_each_nm_of_path_cm2_V_s": 2.24}, "HSE06": {"sign": "as of holes", "Hall_density_1e22_per_cm3": 1.42, "Hall_density_per_atom": 0.255, "Hall_mobility_for_each_nm_of_path_cm2_V_s": 2.32}, "r²SCAN with spin–orbit coupling": {"sign": "as of holes", "Hall_density_1e22_per_cm3": 1.43, "Hall_density_per_atom": 0.256, "Hall_mobility_for_each_nm_of_path_cm2_V_s": 2.32}}, "by_band_in_r²SCAN_for_equal_paths": {"about": "The bands near the Fermi level, upwards in energy, but for those with next to no part. Two that a screw axis sticks together on a face of the zone count as one.", "bands": [{"percent_of_the_conductivity": 3.7, "part_of_the_mean_Hall_coefficient_1e-10_m3_C": 1.06}, {"percent_of_the_conductivity": 14.5, "part_of_the_mean_Hall_coefficient_1e-10_m3_C": 2.88}, {"percent_of_the_conductivity": 45.3, "part_of_the_mean_Hall_coefficient_1e-10_m3_C": 1.56}, {"percent_of_the_conductivity": 36.5, "part_of_the_mean_Hall_coefficient_1e-10_m3_C": -1.08}]}, "magnetoresistance": {"about": "The rise of the resistivity in a field, in % and to no finer than 0.001, for equal paths. It depends only on the field times the path. A mean is over fields and currents along x, y and z. These values have no lab check.", "transverse_mean": {"r²SCAN": {"100 T nm": 1.6, "1000 T nm": 44.0}, "PBEsol": {"100 T nm": 1.7, "1000 T nm": 44.0}, "LAK": {"100 T nm": 1.6, "1000 T nm": 44.0}, "HSE06": {"100 T nm": 1.6, "1000 T nm": 43.0}, "r²SCAN with spin–orbit coupling": {"100 T nm": 1.5, "1000 T nm": 43.0}}, "longitudinal_mean": {"r²SCAN": {"100 T nm": 0.58, "1000 T nm": 16.0}, "PBEsol": {"100 T nm": 0.59, "1000 T nm": 16.0}, "LAK": {"100 T nm": 0.59, "1000 T nm": 16.0}, "HSE06": {"100 T nm": 0.55, "1000 T nm": 16.0}, "r²SCAN with spin–orbit coupling": {"100 T nm": 0.53, "1000 T nm": 16.0}}, "in_r²SCAN_at_100_T_nm": {"field along x": {"current along x": 0.67, "current along y": 1.9, "current along z": 0.88}, "field along y": {"current along x": 2.4, "current along y": 0.72, "current along z": 0.88}, "field along z": {"current along x": 1.6, "current along y": 2.1, "current along z": 0.36}}}, "Fermi_surface": {"r²SCAN": {"rho_lambda_1e-16_ohm_m2": {"along a": 20.5, "along b": 25.5, "along c": 13.7, "mean": 18.6}, "mean_speed_1e5_m_s": 4.49, "ballistic_conductance_1e15_S_m2": {"(001)": 0.496, "(100)": 0.383, "(010)": 0.332, "(110)": 0.359, "(101)": 0.462, "(011)": 0.474, "(111)": 0.449}}, "PBEsol": {"rho_lambda_1e-16_ohm_m2": {"along a": 20.7, "along b": 25.9, "along c": 13.7, "mean": 18.7}, "mean_speed_1e5_m_s": 4.07, "ballistic_conductance_1e15_S_m2": {"(001)": 0.494, "(100)": 0.38, "(010)": 0.327, "(110)": 0.356, "(101)": 0.46, "(011)": 0.473, "(111)": 0.448}}, "LAK": {"rho_lambda_1e-16_ohm_m2": {"along a": 20.3, "along b": 24.5, "along c": 13.8, "mean": 18.4}, "mean_speed_1e5_m_s": 4.68, "ballistic_conductance_1e15_S_m2": {"(001)": 0.495, "(100)": 0.387, "(010)": 0.342, "(110)": 0.364, "(101)": 0.463, "(011)": 0.474, "(111)": 0.451}}, "HSE06": {"rho_lambda_1e-16_ohm_m2": {"along a": 20.8, "along b": 26.1, "along c": 13.9, "mean": 18.9}, "mean_speed_1e5_m_s": 5.3, "ballistic_conductance_1e15_S_m2": {"(001)": 0.489, "(100)": 0.378, "(010)": 0.326, "(110)": 0.353, "(101)": 0.454, "(011)": 0.468, "(111)": 0.442}}, "r²SCAN with spin–orbit coupling": {"rho_lambda_1e-16_ohm_m2": {"along a": 20.9, "along b": 25.8, "along c": 13.7, "mean": 18.8}, "mean_speed_1e5_m_s": 4.39, "ballistic_conductance_1e15_S_m2": {"(001)": 0.492, "(100)": 0.376, "(010)": 0.327, "(110)": 0.354, "(101)": 0.459, "(011)": 0.471, "(111)": 0.446}}}, "at_0_K": {"Hall_coefficient_1e-10_m3_C": {"r²SCAN": {"equal_mean_free_paths": {"field along a": 4.5, "field along b": 2.46, "field along c": 5.73, "mean": 4.23}, "equal_relaxation_times": {"field along a": 3.66, "field along b": 2.9, "field along c": 4.53, "mean": 3.7}}}, "largest_change_of_a_component_with_finer_meshes_and_sheets_in_r²SCAN": {"equal_mean_free_paths": {"1e-10_m3_C": 0.015, "percent_of_the_largest_component": 0.3}, "equal_relaxation_times": {"1e-10_m3_C": 0.01, "percent_of_the_largest_component": 0.2}}}, "copper_calculated_likewise": {"Hall_coefficient_at_295_K_1e-10_m3_C": {"with_the_phonons'_scattering": {"r²SCAN": -0.399, "PBEsol": -0.389, "RPBE": -0.477}, "equal_mean_free_paths": {"r²SCAN": -0.357, "PBEsol": -0.358, "LAK": -0.35, "HSE06": -0.375}, "equal_relaxation_times": {"r²SCAN": -0.452, "PBEsol": -0.453, "LAK": -0.444, "HSE06": -0.472}}, "transverse_magnetoresistance_at_100_T_nm_percent": {"r²SCAN": 0.027, "PBEsol": 0.027, "LAK": 0.027, "HSE06": 0.028}}, "structure_in_r²SCAN": {"conventional_cell": {"lengths_A": [9.4929, 13.7648, 5.4959], "angles_deg": [90.0, 90.0, 90.0]}, "primitive_vectors_A": [[0.0, 6.8824, 2.7479], [4.7464, 0.0, 2.7479], [4.7464, 6.8824, 0.0]], "fractional_sites": [["Hf", 0.1307, 0.8693, 0.2634], ["Hf", 0.8693, 0.1307, 0.7366], ["Hf", 0.9866, 0.5134, 0.1193], ["Hf", 0.5134, 0.9866, 0.3807], ["Al", 0.1346, 0.1346, 0.8654], ["Al", 0.3846, 0.3846, 0.1154], ["Al", 0.5552, 0.4618, 0.6743], ["Al", 0.4618, 0.5552, 0.3088], ["Al", 0.5757, 0.9412, 0.6948], ["Al", 0.9412, 0.5757, 0.7882]]}, "notes_on_the_results": {"doubts": ["In HSE06 the program warned of a possible lower state, with a gap or unpaired spins, though true metals can get that warning too. None was searched for."]}, "run_times": ["r²SCAN relaxation of the crystal, with a search for lower electronic states, in our DFT code (10 atoms): 310 s on 32 vCPUs (AMD EPYC).", "r²SCAN Fermi sheets at 295 K, with their orbits in a magnetic field, in our DFT code (10 atoms): 355 s on 16 vCPUs (Intel Xeon).", "r²SCAN Fermi sheets at 0 K, with their orbits in a magnetic field, in our DFT code, 2 runs (10 atoms): 115 to 202 s each on 16 vCPUs (AMD EPYC 9755, Intel Xeon).", "PBEsol Fermi sheets at 295 K, with their orbits in a magnetic field, in our DFT code (10 atoms): 100 s on 16 vCPUs (AMD EPYC).", "LAK Fermi sheets at 295 K, with their orbits in a magnetic field, in our DFT code (10 atoms): 138 s on 16 vCPUs (AMD EPYC).", "HSE06 Fermi sheets at 295 K, with their orbits in a magnetic field, in our DFT code (10 atoms): 178 s on 16 vCPUs (AMD EPYC).", "r²SCAN with spin–orbit coupling Fermi sheets at 295 K, with their orbits in a magnetic field, in our DFT code, in which at least one calculation stopped for want of memory: 886 s on 16 vCPUs (AMD EPYC).", "r²SCAN with spin–orbit coupling Fermi sheets at 295 K, with their orbits in a magnetic field, in our DFT code (10 atoms): 261 s on 16 vCPUs (Intel Xeon).", "r²SCAN with spin–orbit coupling Fermi sheets at 295 K, for the sum over their triangles, in our DFT code (10 atoms): 225 s on 16 vCPUs (AMD EPYC)."]}